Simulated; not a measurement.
{"formula": "Ba3Sb2S7", "space_group": "C2/c", "property": "point defect", "of": {"defect": "S vacancy", "site": ["S", "8f", 0.0542, 0.2539, 0.1804]}, "method": {"name": "r²SCAN+rVV10 supercell at one k-point, searched from several starting structures in PBEsol, corrected for its size, and set against HSE06's band edges", "program": "VASP 6.6.1, with our DFT code for the band edges and the permittivity, and pydefect 0.10.1 for the correction", "known_error": "Seven anion vacancies' levels were 0.6 eV from measured ones on average; formation energies were 0.5 eV off for Schottky and Frenkel pairs, nearly all in halides, and a like calculation of neutral oxygen vacancies was 0.8 eV off."}, "notes": ["The remaining notes are on the crystal's structure and ground state.", "The gap in r²SCAN+rVV10 is typically 20 to 30% too narrow, by our tests."], "caution": "Some of these results are doubtful; see the notes after them.", "values": {"host_band_gap_eV": 2.78, "stable_charges": [0, -2], "further_charges_may_be_stable": true, "transition_levels": [{"charges": "0/-2", "above_valence_band_eV": 1.41, "below_conduction_band_eV": 1.38}], "formation_energy_with_fermi_level_at_valence_band_top_eV": {"0": 0.0, "-2": 2.82}, "formation_energy_with_fermi_level_in_mid_gap_eV": 0.0, "growth_for_these_energies": {"favours_the_defect": "most", "chemical_potentials_from_elements_at_0_K_eV": {"S": -0.38}, "in_equilibrium_with": ["solid Ba₈Sb₆S₁₇ from the Materials Project", "solid BaS from the Materials Project"]}, "opposite_growth": {"chemical_potentials_from_elements_at_0_K_eV": {"S": -0.03}, "in_equilibrium_with": ["solid BaS₃ from the Materials Project", "solid BaSb₂S₄ from the Materials Project"], "adds_to_formation_energy_eV": 0.34}}, "structure": {"cell": {"a": 18.337, "b": 12.249, "c": 13.159, "beta": 110.14}, "sites": [["Ba", "8f", 0.0982, 0.0038, 0.1727], ["Ba", "8f", 0.1061, 0.4988, 0.1766], ["Ba", "8f", 0.131, 0.2551, 0.4428], ["Sb", "8f", 0.0836, 0.2769, 0.9079], ["Sb", "8f", 0.2304, 0.0283, 0.9897], ["S", "8f", 0.0523, 0.251, 0.6278], ["S", "8f", 0.0542, 0.2539, 0.1804], ["S", "8f", 0.0791, 0.4796, 0.9122], ["S", "8f", 0.0856, 0.0083, 0.9153], ["S", "8f", 0.1418, 0.2517, 0.1137], ["S", "8f", 0.2458, 0.1013, 0.6349], ["S", "8f", 0.2476, 0.1033, 0.362]], "relaxed_in": "r²SCAN+rVV10", "starting_structure": "a calculated one from the Materials Project"}, "ground_state": {"method": "r²SCAN+rVV10", "program": "our DFT code", "energy_above_hull_meV_per_atom": 0, "magnetic_order": "none"}, "notes_on_the_results": {"notes": ["Charges from +2 to −2 were calculated, in a supercell of 48 atoms whose images lie 11.0 Å apart. There, at one mean-value k-point, away from Γ, VASP relaxed eleven defect structures with PBEsol, and then, with r²SCAN+rVV10, the best at each charge that the defect held. A relaxation stops, often at its first step in the second functional, once it is predicted to gain under 4 meV more in the first or 8 meV in the second, and that gain is counted. One that runs out of steps may have up to 50 meV left. The size correction (after Kumagai and Oba) uses a static permittivity of 10.5 to 12.3 by axis. Of three sites it is on the one that is lowest at a charge of 0, by 1.48 and 1.54 eV in PBEsol. Its other charges were started only there, and on another site its levels may differ. Of the seven sites that S has, only three were calculated.", "Aligned by the mean electrostatic potential, HSE06's valence-band top lies 0.33 eV below r²SCAN+rVV10's, and its conduction-band bottom 0.30 eV above r²SCAN+rVV10's, whose gap is 2.16 eV with the supercell's settings. These values leave out spin–orbit coupling, which hardly changes the ground state's gap. Unless it is said below, a deep level stays put while those edges move, so its depth changes by that edge's shift.", "The level (0/−2) is where those two charges cross, but the charge −1 may be stable between them, since its hole might trap itself in so polar a crystal, and no distortion that would trap it was calculated. The charge of 0 may not be stable at all, since the state at a charge of −1 may lie lower.", "At a charge of 0, one S atom nearby moves 1.5 Å, to lie between two empty sites, and then has 1 Sb at 2.49 Å. At a charge of +2, one S atom nearby moves 1.7 Å, into the empty site (so that the vacancy is then on that atom's site), and then has 1 Sb at 2.37 Å. At a charge of −2, one S atom nearby moves 1.5 Å, to lie between two empty sites, and then has 1 Sb at 2.51 Å, and two S have formed a bond of 2.12 Å.", "The following capture's numbers are only for information, and aren't settled, since the energy of one of its two charges isn't. At a charge of +2 the defect can capture an electron from the conduction-band bottom, which frees 2.18 eV. The atoms then move, by 6.8 amu^½ Å in mass-weighted distance, and give 1.16 eV to phonons, so the emission peaks at 1.02 eV. Of that relaxation, 0.15 eV is the correction for the cell's size, mostly for the ions' polarisation beyond it. The motion and its forces are only those within the cell. By the forces that set off that motion, the phonons' mean energy is 28 meV, and so the Huang–Rhys factor is 41. That makes the band 0.43 eV wide at half its height in the cold, and 0.60 eV at 300 K. The two states' parabolas cross 0.22 eV up, which is the classical barrier to capture without light. Any error in HSE06's gap passes into these energies. This capture is at the level (+2/+1), 0.60 eV above the valence-band top and 2.18 eV below the conduction-band bottom. That isn't among the levels above, since the state at a charge of +1 misses being stable by 0.14 eV where it comes nearest. In that state, with one unpaired electron and 81% of the atoms' spin on two S and one Sb, one S atom nearby moves 1.6 Å, to lie between two empty sites, and then has 1 Sb at 2.44 Å.", "These further numbers aren't settled. A state at a charge of −1 isn't counted, since a carrier might trap itself more deeply. If it is counted, then by r²SCAN+rVV10's own states, at +2, +1, 0, −1 and −2, the metastable (−1/−2) lies 0.77 eV above the valence-band top.", "At a charge of +2, but for the move of the valence-band top to HSE06's, holes are bound hardly more deeply than in the perfect crystal, if at all, and may lie on the host. So that charge isn't counted. A separate search, for the crystal's doping limits, found this defect lower, with a formation energy at the valence-band top of 6.92 eV at a charge of −4, though perhaps on another site. So a stable charge or a level may be missing or wrong here. Whether a charge more positive than 0 is stable isn't known, since that turns on an energy that this method can't give.", "These numbers aren't settled, and are only for information. With the Fermi level at the valence-band top, the formation energy came out at −0.92 eV at a charge of +2 and −0.32 eV at +1. Counted from the valence-band top, the runs put the level (+2/0) at 0.46 eV.", "With the Fermi level less than 1.37 eV below the conduction-band bottom its energy is below zero, so it would form until it had pushed the Fermi level back.", "At a charge of +2 the vacancy has moved from the site that is named to a neighbouring one, which may be of another kind. Only the nearest neighbours are listed, so longer bonds may be left out. HSE06 often makes so wide a gap too narrow, by a few tenths of an eV or, in the widest, by over 2 eV, so levels may lie further from one edge or both than is given, and one just inside the true gap may be missed. The edges' error also passes into the formation energies of charged states, and of those with a shallow or localised carrier."]}, "run_times": {"this_property": ["Our DFT code, r²SCAN single point, 2 runs (48 atoms): 11 s (9 k-points) and 28 s (30 k-points) on 16 vCPUs (AMD EPYC).", "Our DFT code, r²SCAN single point with band energies, 3 runs (48 atoms, 9 k-points): from 45 s (bands at 37 k-points) to 59 s (bands at 34 k-points) on 16 vCPUs (AMD EPYC), summing to 2.5 min.", "Our DFT code, HSE06 single point with band energies (48 atoms, 4 k-points, bands at 3 k-points): 7.3 min on 32 vCPUs (AMD EPYC).", "Our DFT code, r²SCAN single point with band energies (48 atoms, 18 k-points, bands at 4 k-points): 16 s on 16 vCPUs (AMD EPYC).", "Our DFT code, r²SCAN DFPT Γ-point phonons, permittivity and Born charges with their ground state (48 atoms, 16 k-points, further k-points of its own for the field's response): 5.2 min on 16 vCPUs (AMD EPYC).", "pydefect, finite-size charge corrections, 14 runs: 2 to 3 s each on 4 vCPUs, summing to 37 s.", "Its runs, timed or not, include those on the perfect crystal, and any on an element, but not those behind its hull of competing phases."]}}